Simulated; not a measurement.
{"formula": "TiS", "space_group": "P-6m2", "property": "dilute substitutional solute", "of": {"solute": "Mn"}, "method": {"name": "r²SCAN supercell, relaxed in a fixed cell and corrected for its strain", "program": "dft", "known_error": "In pure non-magnetic metals, plain r²SCAN missed 22 measured heats of solution by 0.13 eV on average and up to 0.5, 32 changes of volume by 0.6 Å³ and up to 3.8, with transition metals' the worst, and 18 bindings with a vacancy by 0.07 eV and up to 0.2, and all three heats at saturation were 0.3 to 0.7 eV too high; no compound was checked."}, "notes": ["One atom of Mn took the place of one of Ti or S in a supercell of 54 atoms that repeats every 9.6 Å, and the atoms were relaxed in the fixed cell. Each of two unlike sites was calculated."], "structure": {"cell": {"a": 3.266, "c": 3.212}, "sites": [["Ti", "1a", 0, 0, 0], ["S", "1d", "1/3", "2/3", 0.5]], "relaxed_in": "r²SCAN", "starting_structure": "a calculated one from the Materials Project"}, "values": {"replaces": "Ti", "heat_of_solution_from_its_element_eV": 0.5, "chemical_potential_of_the_replaced_atom_for_that_heat_from_its_element_eV": -1.56, "heat_of_solution_at_saturation_eV": 1.0, "change_of_volume_Å3_per_solute_atom": 2.0, "solute_moment_μB": 3.7}, "ground_state": {"method": "r²SCAN", "program": "dft", "energy_above_hull_meV_per_atom": 0, "magnetic_order": "none"}, "notes_on_the_results": {"notes": ["Its heat of solution on Ti is 0.50 eV, counted from antiferromagnetic δ-Mn (space group Im-3m, lower in r²SCAN than its usual form). That is for the growth of the host that favours the solute most, with a chemical potential, counted from the element at 0 K, of −1.56 eV for Ti, in equilibrium with solid Ti₃S₄ (structure by analogy). The heat would be 3.40 eV on S, in the growth that favours each. So those differences needn't be site preferences. The Mn prefers the site of Ti to that of S by 4.15 eV where the host is grown poorest in Ti, and the site of Ti to that of S by 1.67 eV where it is poorest in S. At saturation the heat on Ti is 1.00 eV, with chemical potentials, counted from the elements at 0 K, of −0.50 eV for Mn and −1.56 eV for Ti, in equilibrium with solid MnS from the Materials Project. The higher the heat at saturation, the less dissolves.", "With the Mn on Ti, relaxing moves the nearest atoms: 6 S by 0.04 Å outwards. The Mn stays on the site, and as nearest neighbours has 6 S at 2.51 Å. By the cell's stress and the host's bulk modulus, each atom of Mn would swell the crystal by 2.0 Å³, or 13% of a mean atom's volume. The Mn has a moment of 3.72 μB. A real solute's may fluctuate or be screened, which this calculation can't show, and its size and heat depend on it. The cell has a net moment of 2.62 μB, along the solute's. The host's largest moments, up to 0.14 μB, are on 6 Ti at 3.3 Å from the solute's site.", "On S the Mn would change the volume by +6.5 Å³, has a moment of 3.29 μB, and has 6 Ti at 2.55 Å.", "No site between the atoms was calculated. Each cell was relaxed again after the Mn had been pushed 0.3 Å off its place, so that no symmetry could hold it. That gained no more than 0.02 eV. A lower form may still have been missed. Zero-point motion and the entropy of vibrations are left out."]}, "run_times": {"this_property": ["Choice of a supercell: 3 s on 16 vCPUs (AMD EPYC).", "r²SCAN single point, 3 runs (2 atoms, 18×18×18 k-mesh): 9 to 10 s each on 4 vCPUs (AMD EPYC), summing to 28 s.", "r²SCAN single point, 4 runs (54 atoms, spin-polarised): from 33 s (3×3×3 k-mesh) to 1.8 min (6×6×6 k-mesh) on 16 vCPUs (AMD EPYC), summing to 4.6 min.", "r²SCAN relaxation in a fixed cell, 8 runs (54 atoms, 3×3×3 k-mesh): from 13 s (3 steps) to 4.0 min (spin-polarised, 8 steps) on 16 vCPUs (AMD EPYC), summing to 9.3 min.", "Together these used 3.8 vCPU-hours.", "Its runs, timed or not, include those on the perfect crystal, but not any shared ones behind its elements' energies and its competing phases."]}}